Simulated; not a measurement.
{"material": "amorphous Y₀.₆Mg₀.₄O₀.₇₉N₀.₃₄ on 4H-SiC", "family": "amorphous insulators on GaN and silicon carbide", "design": {"channel": "4H-SiC", "host": "Y", "guest": "Mg", "share": 0.4, "nitrogen": 0.3}, "what": "one cell of amorphous Y₀.₆Mg₀.₄O₀.₇₉N₀.₃₄", "formula": "Mg21Y32N18O42", "method": "Quenched from the melt with the learned potential PET-MAD, which also gave the vibrations, and relaxed with its cell in r²SCAN (our DFT code). The gap with vibrations is from one snapshot, so its difference from the gap at rest is noisy. A gap is at Γ. It passes over one filled level for every 20 anions, and up to as many empty ones that are spread over fewer than ten atoms. The optical permittivity is from r²SCAN in VASP.", "check_against_measurements": {"summary": "Barriers for holes were compared with 18 photoemission values from three groups, mostly of simple oxides on GaN. A change of insulator within one group's values was 0.63 eV off, against 1.03 eV for predicting no change, but among the metal oxides alone it was hardly better than predicting no change. Barriers for electrons failed the same check (1.6 eV off, no better than no change), and oxynitrides, the interface's own dipole and the other properties are unchecked.", "properties": {"barrier for holes": {"bar": "missed, with an error in a change of 0.63 eV, where 0.5 was allowed and predicting no change gives 1.03", "least_change_taken_as_resolved": "0.65 eV"}}, "failed": {"barrier for electrons": "an error in a change of 1.63 eV, against a bar of 0.50 and 1.60 for predicting no change"}}, "known_limit": "Against 12 measured cases on GaN and SiC, ten of this method's conduction edges were within about 0.8 eV, as often high as low. MgO's was about 3 eV too low, and that of an oxide of Al and Ti 1.5 eV too high. So a change in the barrier for electrons between insulators was no better than predicting none.", "caveats": ["By our own rule, a cell is partly crystallised if its cations' strongest Bragg peak is over half a perfect crystal's. Glassy ones have 0.15 to 0.4 of it, and some lie between.", "The hybrid's gaps of these glasses can miss those of real films by about 2 eV either way. Silica's is 9.9 eV against a measured 8.9 (Afanas'ev and Stesmans, 2000), and MgO's barriers on GaN are 2.3 eV for holes and 0.1 for electrons, against a measured 1.2 and 2.8 (Supardan and colleagues, 2019)."], "quench_ps": 14.1, "partly_crystallised": false, "density_g_cm3": 4.369, "optical_permittivity_zz": 4.391, "gap_ev": {"r2scan": 2.631, "hse06": 3.333, "dielectric_dependent_pbe0": 3.88, "dielectric_dependent_pbe0_with_vibrations": 3.8}, "cations": {"Mg": {"anions_around": 4.048, "median_bond_angstrom": 2.04}, "Y": {"anions_around": 5.781, "median_bond_angstrom": 2.316}}, "largest_force_left_ev_angstrom": 0.056, "structure_from_learned_potential": {"lattice_angstrom": [[11.761, 0.0, 0.0], [0.0, 11.761, 0.0], [0.0, 0.0, 11.761]], "sites_fractional": [["Y", 0.9959, 0.6266, 0.528], ["Mg", 0.6572, 0.4359, 0.7678], ["Mg", 0.7443, 0.4259, 0.4919], ["Mg", 0.0909, 0.0212, 0.0967], ["Y", 0.8422, 0.1059, 0.6396], ["O", 0.7083, 0.0621, 0.5202], ["O", 0.9902, 0.0067, 0.6958], ["N", 0.9799, 0.242, 0.0528], ["Y", 0.3306, 0.7704, 0.9468], ["Y", 0.6815, 0.5769, 0.0013], ["O", 0.9712, 0.2293, 0.5684], ["N", 0.5208, 0.2132, 0.8202], ["Mg", 0.8845, 0.1193, 0.977], ["O", 0.2819, 0.9159, 0.3684], ["O", 0.4237, 0.902, 0.8467], ["O", 0.8676, 0.7421, 0.6318], ["O", 0.4202, 0.9485, 0.6025], ["O", 0.6446, 0.8217, 0.4365], ["O", 0.7164, 0.3296, 0.6342], ["Mg", 0.3269, 0.9923, 0.7382], ["O", 0.2147, 0.6583, 0.0646], ["Y", 0.2663, 0.5966, 0.4012], ["Mg", 0.787, 0.0042, 0.3713], ["Mg", 0.1139, 0.5613, 0.1716], ["Y", 0.0887, 0.9445, 0.8478], ["Y", 0.6627, 0.1014, 0.8691], ["Y", 0.5407, 0.3032, 0.0048], ["N", 0.7137, 0.2042, 0.0312], ["Y", 0.3466, 0.0446, 0.9939], ["Mg", 0.355, 0.3201, 0.476], ["O", 0.0307, 0.7626, 0.863], ["Y", 0.0789, 0.0688, 0.3927], ["Y", 0.1902, 0.4542, 0.7108], ["O", 0.0153, 0.4557, 0.2543], ["O", 0.0921, 0.9517, 0.2463], ["N", 0.673, 0.6558, 0.183], ["N", 0.8089, 0.4849, 0.8335], ["Y", 0.4468, 0.8304, 0.3958], ["N", 0.3062, 0.628, 0.8066], ["Y", 0.9031, 0.3703, 0.7033], ["O", 0.5614, 0.4698, 0.9084], ["Y", 0.9976, 0.3678, 0.4263], ["N", 0.1915, 0.8921, 0.008], ["Mg", 0.432, 0.5027, 0.8095], ["Y", 0.6092, 0.9227, 0.5914], ["N", 0.7145, 0.135, 0.29], ["O", 0.5107, 0.4406, 0.6781], ["O", 0.4845, 0.0277, 0.3765], ["N", 0.2354, 0.1116, 0.8282], ["Y", 0.613, 0.0722, 0.1482], ["Mg", 0.2225, 0.8745, 0.5286], ["O", 0.9619, 0.7037, 0.1317], ["O", 0.2154, 0.8584, 0.7158], ["O", 0.2976, 0.2325, 0.3401], ["O", 0.6471, 0.5574, 0.4506], ["O", 0.2148, 0.1336, 0.0993], ["Mg", 0.9619, 0.8787, 0.5863], ["Y", 0.1288, 0.1765, 0.6707], ["O", 0.2749, 0.2986, 0.6318], ["Y", 0.5037, 0.5744, 0.5552], ["O", 0.7673, 0.7269, 0.9231], ["O", 0.2068, 0.0583, 0.5379], ["O", 0.776, 0.4414, 0.1001], ["N", 0.8652, 0.6767, 0.3895], ["O", 0.1413, 0.6819, 0.2916], ["Y", 0.3477, 0.0718, 0.2548], ["Y", 0.8462, 0.3454, 0.962], ["O", 0.5126, 0.7044, 0.9718], ["Mg", 0.5575, 0.2726, 0.6529], ["Y", 0.321, 0.506, 0.0256], ["Mg", 0.3414, 0.3081, 0.188], ["N", 0.4503, 0.1742, 0.1149], ["O", 0.8322, 0.1875, 0.8161], ["N", 0.2048, 0.3984, 0.1084], ["Y", 0.1528, 0.2698, 0.9556], ["O", 0.1371, 0.4893, 0.4994], ["O", 0.4084, 0.4723, 0.4186], ["Mg", 0.1521, 0.7051, 0.7606], ["Y", 0.2488, 0.8178, 0.2029], ["Mg", 0.5999, 0.1445, 0.4173], ["Y", 0.8266, 0.8486, 0.0631], ["O", 0.0072, 0.2181, 0.3106], ["N", 0.415, 0.6936, 0.2638], ["O", 0.8148, 0.3881, 0.3478], ["Y", 0.3938, 0.7662, 0.6901], ["N", 0.4013, 0.9208, 0.1376], ["N", 0.5817, 0.7328, 0.6675], ["O", 0.4827, 0.2152, 0.5187], ["O", 0.0779, 0.796, 0.5014], ["O", 0.7002, 0.9674, 0.7447], ["N", 0.353, 0.7114, 0.5186], ["Mg", 0.732, 0.7584, 0.3112], ["Mg", 0.3546, 0.2489, 0.7832], ["Mg", 0.0789, 0.7513, 0.0201], ["Y", 0.6193, 0.8231, 0.8538], ["N", 0.0726, 0.3303, 0.7861], ["O", 0.0501, 0.5858, 0.709], ["O", 0.3141, 0.3886, 0.8713], ["O", 0.956, 0.9736, 0.9955], ["N", 0.6585, 0.9351, 0.0125], ["O", 0.9308, 0.9795, 0.4543], ["Mg", 0.0776, 0.3079, 0.1848], ["Mg", 0.7366, 0.6974, 0.5279], ["O", 0.4588, 0.4331, 0.1365], ["Y", 0.531, 0.5442, 0.273], ["Mg", 0.3776, 0.0803, 0.5044], ["Y", 0.8241, 0.2569, 0.2155], ["Y", 0.8887, 0.6573, 0.7952], ["Y", 0.8495, 0.5493, 0.2439], ["Y", 0.539, 0.7927, 0.1282], ["Y", 0.9867, 0.8029, 0.3145], ["O", 0.8161, 0.8875, 0.246], ["O", 0.8953, 0.4692, 0.5504]]}, "structure_after_r2scan": {"lattice_angstrom": [[11.88, -0.221, -0.118], [-0.221, 11.478, -0.012], [-0.118, -0.012, 11.934]], "sites_fractional": [["Y", 0.0352, 0.6351, 0.491], ["Mg", 0.6729, 0.4276, 0.7433], ["Mg", 0.7424, 0.389, 0.4807], ["Mg", 0.0887, 0.0147, 0.0878], ["Y", 0.8293, 0.1422, 0.6459], ["O", 0.728, 0.0238, 0.5242], ["O", 0.9792, 0.0274, 0.6888], ["N", 0.971, 0.278, 0.0233], ["Y", 0.3149, 0.7843, 0.9653], ["Y", 0.6489, 0.5793, 0.0328], ["O", 0.9644, 0.2579, 0.5738], ["N", 0.4971, 0.1719, 0.7981], ["Mg", 0.8891, 0.1314, 0.9672], ["O", 0.2999, 0.9292, 0.389], ["O", 0.4174, 0.9002, 0.8552], ["O", 0.8361, 0.7661, 0.6266], ["O", 0.3976, 0.9354, 0.6037], ["O", 0.6203, 0.7609, 0.4628], ["O", 0.7045, 0.2982, 0.6196], ["Mg", 0.3923, 0.0281, 0.7498], ["O", 0.203, 0.671, 0.0798], ["Y", 0.2855, 0.5693, 0.3939], ["Mg", 0.8127, 0.0375, 0.3669], ["Mg", 0.1233, 0.5588, 0.18], ["Y", 0.097, 0.9477, 0.822], ["Y", 0.6495, 0.0948, 0.879], ["Y", 0.5229, 0.3104, 0.0035], ["N", 0.6971, 0.2165, 0.0343], ["Y", 0.3232, 0.0549, 0.9921], ["Mg", 0.3643, 0.2982, 0.4607], ["O", 0.0134, 0.7479, 0.8635], ["Y", 0.1118, 0.0886, 0.3679], ["Y", 0.2265, 0.4734, 0.671], ["O", 0.0059, 0.4615, 0.2411], ["O", 0.1154, 0.9519, 0.2392], ["N", 0.6692, 0.6724, 0.2016], ["N", 0.828, 0.4914, 0.7989], ["Y", 0.4459, 0.8185, 0.4323], ["N", 0.3018, 0.619, 0.825], ["Y", 0.958, 0.4249, 0.6899], ["O", 0.6043, 0.4517, 0.8951], ["Y", 0.9876, 0.3699, 0.4118], ["N", 0.174, 0.905, 0.9856], ["Mg", 0.4632, 0.517, 0.818], ["Y", 0.6751, 0.8541, 0.6183], ["N", 0.7162, 0.1615, 0.3031], ["O", 0.5114, 0.4295, 0.681], ["O", 0.532, 0.9715, 0.3184], ["N", 0.2298, 0.1164, 0.8207], ["Y", 0.6184, 0.088, 0.1563], ["Mg", 0.2102, 0.889, 0.553], ["O", 0.9542, 0.7306, 0.1403], ["O", 0.1965, 0.8378, 0.7159], ["O", 0.2834, 0.1982, 0.3382], ["O", 0.6551, 0.5259, 0.4598], ["O", 0.1952, 0.1531, 0.087], ["Mg", 0.9535, 0.9051, 0.5687], ["Y", 0.1295, 0.1863, 0.6638], ["O", 0.2982, 0.2966, 0.6198], ["Y", 0.519, 0.5736, 0.564], ["O", 0.7464, 0.7226, 0.9419], ["O", 0.1914, 0.064, 0.5369], ["O", 0.7786, 0.4594, 0.0951], ["N", 0.8754, 0.6907, 0.3841], ["O", 0.1392, 0.6668, 0.3185], ["Y", 0.3774, 0.0481, 0.2558], ["Y", 0.8189, 0.3625, 0.9437], ["O", 0.4883, 0.696, 0.005], ["Mg", 0.5386, 0.254, 0.6429], ["Y", 0.333, 0.5219, 0.0332], ["Mg", 0.299, 0.2682, 0.1758], ["N", 0.4401, 0.1728, 0.1186], ["O", 0.8119, 0.1853, 0.8258], ["N", 0.2114, 0.4092, 0.1183], ["Y", 0.1462, 0.2909, 0.9431], ["O", 0.1437, 0.4679, 0.4842], ["O", 0.4233, 0.4508, 0.4121], ["Mg", 0.1389, 0.6867, 0.7801], ["Y", 0.2435, 0.8046, 0.2293], ["Mg", 0.6088, 0.1021, 0.4249], ["Y", 0.8087, 0.8548, 0.0778], ["O", 0.0048, 0.224, 0.2926], ["N", 0.4088, 0.691, 0.287], ["O", 0.8155, 0.4023, 0.3369], ["Y", 0.3765, 0.7613, 0.7043], ["N", 0.3687, 0.9073, 0.1257], ["N", 0.5626, 0.706, 0.7124], ["O", 0.48, 0.1768, 0.4987], ["O", 0.0712, 0.8177, 0.4982], ["O", 0.6844, 0.9455, 0.7756], ["N", 0.3505, 0.6696, 0.5392], ["Mg", 0.7272, 0.7721, 0.3352], ["Mg", 0.3495, 0.2608, 0.784], ["Mg", 0.0633, 0.7637, 0.0204], ["Y", 0.5916, 0.8164, 0.8818], ["N", 0.1164, 0.3536, 0.7683], ["O", 0.0697, 0.5848, 0.6706], ["O", 0.365, 0.3817, 0.9062], ["O", 0.9383, 0.9823, 0.013], ["N", 0.6399, 0.9358, 0.0353], ["O", 0.9567, 0.9973, 0.4262], ["Mg", 0.0642, 0.3197, 0.1657], ["Mg", 0.786, 0.6291, 0.5107], ["O", 0.4995, 0.4669, 0.1177], ["Y", 0.543, 0.5452, 0.2883], ["Mg", 0.3518, 0.0641, 0.5064], ["Y", 0.8176, 0.2815, 0.2], ["Y", 0.8511, 0.6819, 0.7993], ["Y", 0.8552, 0.5725, 0.2332], ["Y", 0.5258, 0.8099, 0.1574], ["Y", 0.9775, 0.8345, 0.3146], ["O", 0.8069, 0.9044, 0.2592], ["O", 0.8902, 0.4935, 0.5314]]}, "run_times": ["r²SCAN and HSE06 on the channel's crystal in our DFT code (8 atoms): 8 s on 16 vCPUs (Intel Xeon).", "melt, quench and vibrations of the glass with PET-MAD, 6 runs (113 atoms): 2,577 to 2,895 s each on 4 vCPUs (AMD EPYC).", "r²SCAN relaxation of the glass in our DFT code, 6 runs (113 atoms): 179 to 1,314 s each on 16 vCPUs (AMD EPYC, Intel Xeon).", "levels of the glass in our DFT code, once with HSE06 and twice with dielectric-dependent PBE0, 6 runs (113 atoms): 265 to 490 s each on 16 vCPUs (AMD EPYC).", "melt and quench of the insulator on the channel with PET-MAD, 10 runs (285 atoms): 1,412 to 2,298 s each on 16 vCPUs (AMD EPYC).", "r²SCAN relaxation of the stack in our DFT code, 10 runs (381 atoms): 290 to 778 s each on 16 vCPUs (AMD EPYC, Intel Xeon)."]}